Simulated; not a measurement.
{"formula": "CdSe", "space_group": "P6_3mc", "property": "point defect", "of": {"defect": "Ta on Cd's site"}, "method": {"name": "r²SCAN+rVV10 supercell at one k-point, searched from several starting structures in PBEsol, corrected for its size, and set against HSE06's band edges, with the energies of the states that are stable or nearly so from a larger supercell of 96 atoms", "program": "VASP 6.6.1, with our DFT code for the band edges and the permittivity, and pydefect 0.10.1 for the correction", "known_error": "Twenty-nine levels of Ti to Cu, nearly all in tetrahedral semiconductors, were 0.2 eV from measured ones on average, but both in gaps of over 3.5 eV were 0.8 too high; formation energies were 0.5 eV off for Schottky and Frenkel pairs, nearly all in halides, and a like calculation of neutral oxygen vacancies was 0.8 eV off; those tests had no larger supercell and no 4d or 5d guest."}, "notes": ["Charges from +3 to +1 were calculated, in a supercell of 48 atoms whose images lie 11.1 Å apart. There, at one mean-value k-point, away from Γ, VASP relaxed twelve defect structures with PBEsol, and then, with r²SCAN+rVV10, the best at each charge that the defect held. A relaxation stops, often at its first step in the second functional, once it is predicted to gain under 4 meV more in the first or 8 meV in the second, and that gain is counted. One that runs out of steps may have up to 50 meV left. The size correction (after Kumagai and Oba) uses a static permittivity of 9.4 to 9.9 by axis.", "Where Ta has a partly filled d or f shell, its levels are less sure, since r²SCAN misplaces such a shell.", "Spin–orbit coupling is left out, though it is strong in the 5d shell of Ta, so any level or spin that involves that shell is less sure."], "caution": "Some of these results are doubtful; see the notes after them.", "structure": {"cell": {"a": 4.317, "c": 7.042}, "sites": [["Cd", "2b", "1/3", "2/3", 0], ["Se", "2b", "1/3", "2/3", 0.3757]], "relaxed_in": "r²SCAN+rVV10", "starting_structure": "a measured one from the Crystallography Open Database"}, "values": {"host_band_gap_eV": 1.58, "stable_charges": [3, 2, 1, 0], "further_charges_may_be_stable": true, "transition_levels": [{"charges": "+3/+2", "above_valence_band_eV": 0.64, "below_conduction_band_eV": 0.94}, {"charges": "+2/+1", "above_valence_band_eV": 1.04, "below_conduction_band_eV": 0.55}, {"charges": "+1/0", "above_valence_band_eV": null, "below_conduction_band_eV": null}], "formation_energy_with_fermi_level_at_valence_band_top_eV": {"+3": -0.88, "+2": -0.24, "+1": 0.8, "0": null}, "formation_energy_with_fermi_level_in_mid_gap_eV": 1.34, "growth_for_these_energies": {"favours_the_defect": "most", "chemical_potentials_from_elements_at_0_K_eV": {"Ta": -0.12, "Cd": -0.07}, "in_equilibrium_with": ["solid Ta₃Se₂ (structure by analogy)", "solid Ta₃Se₄ (structure by analogy)"]}, "unpaired_electrons": {"+3": 0, "+2": 1, "+1": 2}, "capture_of_a_carrier": {"charge_before": 3, "captures": "electron", "zero_phonon_line_eV": 0.94, "relaxation_energy_eV": 0.24, "mean_phonon_energy_meV": 22, "huang_rhys_factor": 11.0, "classical_barrier_to_nonradiative_capture_eV": 0.5, "emission_peak_if_radiative_eV": 0.7, "emission_width_at_300_K_eV": 0.27}}, "ground_state": {"method": "r²SCAN+rVV10", "program": "our DFT code", "energy_above_hull_meV_per_atom": 0, "magnetic_order": "none"}, "notes_on_the_results": {"notes": ["Aligned by the mean electrostatic potential, HSE06's valence-band top lies 0.27 eV below r²SCAN+rVV10's, and its conduction-band bottom 0.24 eV above r²SCAN+rVV10's, whose gap is 1.07 eV with the supercell's settings. Unless it is said below, a deep level stays put while those edges move, so its depth changes by that edge's shift.", "With r²SCAN+rVV10, VASP also relaxed the states that are stable or nearly so in a larger supercell, of 96 atoms whose images lie 14.1 Å apart, and corrected them likewise. That changed their energies by +0.01 eV at +3, +0.03 eV at +2 and +0.01 eV at +1. The results include those changes, while the structures, the relaxation that follows a capture and any other state's energy are the first cell's. Counting from the valence-band top, the first cell alone gave (+3/+2) at 0.63 eV; (+2/+1) at 1.05 eV; (+1/0) not settled.", "The level (+1/0) isn't given: a further electron may well be held like the one before it, but this method can't show how deeply. It isn't known whether the defect can turn negative.", "At a charge of +3, it has 4 Se at 2.43 Å, where Cd had 4 Se at 2.64 Å. At a charge of +2, with one unpaired electron and 85% of the atoms' spin on one Ta, it has 4 Se at 2.47 Å, where Cd had 4 Se at 2.64 Å. At a charge of +1, with two unpaired electrons and 86% of the atoms' spin on one Ta, it has 4 Se at 2.54 Å, where Cd had 4 Se at 2.64 Å.", "At a charge of +3 the defect can capture an electron from the conduction-band bottom, which frees 0.94 eV. The atoms then move, by 2.2 amu^½ Å in mass-weighted distance, and give 0.24 eV to phonons, so the emission peaks at 0.70 eV. Of that relaxation, 0.05 eV is the correction for the cell's size, mostly for the ions' polarisation beyond it. The motion and its forces are only those within the cell. By the forces that set off that motion, the phonons' mean energy is 22 meV, and so the Huang–Rhys factor is 11. That makes the band 0.17 eV wide at half its height in the cold, and 0.27 eV at 300 K. The two states' parabolas cross 0.50 eV up, which is the classical barrier to capture without light. Any error in HSE06's gap passes into these energies. Stiff modes rule the phonons' mean energy, so the Huang–Rhys factor is a lower bound. This isn't the light of a transition within Ta's own d or f shells, which wasn't calculated. In our tests in GaN, this method's emission peaks were 0.15 to 0.9 eV too low.", "These numbers aren't settled, and are only for information. With the Fermi level at the valence-band top, the formation energy came out at 2.37 eV or less at a charge of 0. A bound isn't a run's energy, but that of the next charge with a weakly bound carrier added.", "With the Fermi level less than 0.29 eV above the valence-band top its energy is below zero, so it would form until it had pushed the Fermi level back.", "The size correction reaches 1.6 eV in the first supercell, so the energy at a charge of +3 is less sure. Each charge's spin was chosen at a k-point that splits degenerate levels, and in PBEsol unless another came close there, so a higher one may be the true one. Only the nearest neighbours are listed, so longer bonds may be left out.", "The functionals r²SCAN+rVV10, HSE06 and DD-RSH-CAM agree that this defect can turn positive (a donor level), and that it is stable at a charge of +3, +2, +1 and 0. A level counts here however deep it is, and needn't dope the crystal. Further charges may be stable in each. Of the levels that can be compared, (+2/+1) differs most: r²SCAN+rVV10, HSE06 and DD-RSH-CAM put it 66%, 68% and 58% of the way up their gaps, and differ by 10% of the gap. Levels that aren't settled in r²SCAN+rVV10, HSE06 or DD-RSH-CAM are left out of this comparison, and the functionals may differ more on those. These results aren't independent: each hybrid starts from r²SCAN+rVV10's structures and spins and tries no other charge, and r²SCAN+rVV10 takes HSE06's band edges.", "Across a series of dopants on Cd's site in this crystal, r²SCAN+rVV10, HSE06 and DD-RSH-CAM agree on the trend of the levels that all three give as values. Among 6 dopants, 11 pairs of those levels have the same charges and lie at least 5% of the gap apart in some functional, and all three put 11 of these pairs in the same order. That leaves out any level that one of them doesn't settle, on which they may agree less. On whether a dopant can turn positive, negative, both or neither anywhere in the gap, they agree for 6 of the 6 whose stable charges all three give.", "The remaining notes are on the crystal's structure and ground state.", "At its size, the gap in r²SCAN+rVV10 is typically 20 to 40% too narrow, by our tests, and can be under half the real one."]}, "run_times": {"this_property": ["Our DFT code, r²SCAN single point, 2 runs (4 atoms): 6 s (108 k-points) and 7 s (486 k-points) on 4 vCPUs (AMD EPYC).", "Our DFT code, r²SCAN single point with band energies, 3 runs (4 atoms): from 5 s (108 k-points, bands at 3 k-points) to 8 s (108 k-points, bands at 64 k-points) on 4 vCPUs (AMD EPYC), summing to 20 s.", "Our DFT code, HSE06 single point (4 atoms, 196 k-points): 13 s on 16 vCPUs (AMD EPYC).", "Our DFT code, r²SCAN DFPT Γ-point phonons, permittivity and Born charges with their ground state (4 atoms, 245 k-points, 700-point k-mesh for the density and further k-points of its own for the field's response): 83 s on 4 vCPUs (AMD EPYC).", "pydefect, finite-size charge corrections, 20 runs: 2 to 3 s each on 4 vCPUs, summing to 45 s.", "Its runs, timed or not, include those on the perfect crystal, and any on an element, but not those behind its hull of competing phases."]}}